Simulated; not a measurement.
{"formula": "CdBeSe2", "space_group": "Pna2_1", "property": "point defect", "of": {"defect": "F on Se's site", "site": ["Se", "4a", 0.109, 0.1518, 0.5961]}, "method": {"name": "HSE06 supercell at one k-point, with the atoms held where r²SCAN left them after a search in PBEsol, and corrected for its size", "program": "VASP 6.6.1, with our DFT code for the band gap and the permittivities, and pydefect 0.10.1 for the correction"}, "notes": ["Only the nearest neighbours are listed, so longer bonds may be left out.", "The remaining notes are on the crystal's structure and ground state.", "The gap in r²SCAN is typically 20 to 30% too narrow, by our tests."], "caution": "Some of these results are doubtful; see the notes after them.", "structure": {"cell": {"a": 6.785, "b": 8.032, "c": 6.525}, "sites": [["Cd", "4a", 0.0887, 0.1227, 0], ["Be", "4a", 0.0719, 0.6258, 0.0014], ["Se", "4a", 0.0534, 0.5982, 0.6575], ["Se", "4a", 0.109, 0.1518, 0.5961]], "relaxed_in": "r²SCAN", "starting_structure": "a calculated one from the Alexandria database"}, "values": {"host_band_gap_eV": 2.81, "stable_charges": [1, -1], "transition_levels": [{"charges": "+1/-1", "above_valence_band_eV": 1.92, "below_conduction_band_eV": 0.89}]}, "ground_state": {"method": "r²SCAN", "program": "our DFT code", "energy_above_hull_meV_per_atom": 26, "magnetic_order": "none"}, "notes_on_the_results": {"notes": ["Charges from +1 to −3 were calculated, in a supercell of 64 atoms whose images lie 12.4 Å apart. There, at one mean-value k-point, away from Γ, VASP relaxed 20 defect structures with PBEsol, and then, with r²SCAN, the best at each charge that the defect held. A relaxation stops, often at its first step in the second functional, once it is predicted to gain under 4 meV more in the first or 8 meV in the second, and that gain is counted. One that runs out of steps may have up to 50 meV left. The size correction (after Kumagai and Oba) uses a static permittivity of 9.0 to 9.7 by axis. Of two sites it is on the one that is lowest at a charge of +1, by 0.04 eV in PBEsol. Its other charges were started only there, and on another site its levels may differ.", "VASP then ran HSE06 on three of the defect's structures and on the perfect cell, with the atoms held. Those are the states that were stable in r²SCAN or might become so, and the hybrid hasn't tested any other charge. The valence-band top is the perfect cell's highest level, moved by r²SCAN's step from its k-point to the true top, and the gap of 2.8 eV is HSE06's by our DFT code.", "As the Fermi level rises through the gap, the defect's charge goes from +1 to −1. (+1/−1) lies 1.92 eV above the valence-band top and 0.89 eV below the conduction-band bottom. It takes more than one electron at once (negative U), and there the charge 0 lies 0.27 eV higher.", "Counting from the valence-band top, the study from r²SCAN's energies, in the same gap, has (+1/−1) at 1.77 eV.", "At a charge of +1, it has 2 Be at 1.64 Å, where Se had 2 Be at 2.26 Å and 2 Cd at 2.65 Å (of which 2 Cd are now 3.79 to 3.86 Å away), and lies 0.8 Å off the site. At a charge of −1, it has 2 Be at 1.62 Å, where Se had 2 Be at 2.26 Å and 2 Cd at 2.65 Å (of which 2 Cd are now 3.10 to 3.16 Å away), and lies 1.2 Å off the site.", "HSE06 often makes so wide a gap too narrow, by a few tenths of an eV or, in the widest, by over 2 eV, so levels may lie further from one edge or both than is given, and one just inside the true gap may be missed."], "on_the_method": {"known_error": "Twenty donors' levels were 0.13 eV from measured ones on average, but the eight deeper than 0.1 eV were 0.3 off and the worst 1.2."}}, "run_times": {"this_property": ["Our DFT code, r²SCAN single point (16 atoms, 36 k-points): 16 s on 4 vCPUs (AMD EPYC).", "Our DFT code, HSE06 single point (16 atoms, 36 k-points): 1.8 min on 16 vCPUs (AMD EPYC).", "Our DFT code, r²SCAN single point with band energies (16 atoms, 54 k-points, bands at 4 k-points): 22 s on 4 vCPUs (AMD EPYC).", "Our DFT code, r²SCAN DFPT Γ-point phonons, permittivity and Born charges with their ground state (16 atoms, 48 k-points, further k-points of its own for the field's response): 2.9 min on 16 vCPUs (AMD EPYC).", "pydefect, finite-size charge corrections, 23 runs: 2 to 3 s each on 4 vCPUs (AMD EPYC), summing to 47 s.", "Its runs, timed or not, include those on the perfect crystal, and the semilocal search for the defect's structures."]}}